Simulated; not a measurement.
{"formula": "AgMnO3", "space_group": "P-1", "property": "relaxed structure and formation energy", "method": {"name": "r²SCAN+U (U = 1.7 eV on Mn)", "program": "dft", "known_error": "On oxides and halides with a U in our tests, it missed measured formation enthalpies by 0.03 eV per atom and volumes by 1% on average. Its competing phases and elements may have used any of our builds. Put on one zero, their energies agreed within 0.13 meV per atom in nine of ten, but about one magnetic run in fifty ended in another state."}, "notes": ["A learned potential took the relaxation's first steps, and DFT finished it. No distortion of lower symmetry was looked for, except any that an order of spins or orbitals brings, so the crystal may be unstable against one.", "The hull is built from a list of measured and predicted phases of these elements, in the same method. Most of those were relaxed by a learned potential and then loosely by DFT, which in a few left the potential's cell as it was.", "The energies of the metals with a U, and of O₂, F₂ and Cl₂, each have a shift that is fitted to measured formation enthalpies.", "A label such as O1 counts that element's sites, in the structure's order.", "The formation energy is relative to fcc Ag, Mn's fitted energy and O₂'s fitted energy.", "r²SCAN+U can choose the wrong magnetic order, or give one to a crystal that really has none."], "caution": "Some of these results are doubtful; see the notes after them.", "values": {"formation_energy_eV_per_atom": -1.148, "energy_above_hull_meV_per_atom": 45, "band_gap_eV": 0.0, "states_at_fermi_level_per_eV_per_atom": 0.06, "unenhanced_sommerfeld_coefficient_mJ_per_K2_per_mol_of_atoms": 0.15, "density_g_per_cm3": 6.23, "volume_Å3_per_atom": 11.23, "magnetic_order": "ferrimagnetic", "kind_of_order_is_decided_in_this_method": true, "net_moment_μB_per_formula_unit": 2.0, "dimensions_of_bonding": 3, "is_polar": false, "nearest_neighbours_Å": {"Mn–O": 1.87, "Ag–O": 2.1}, "neighbours": {"Ag": "6 O at 2.10 to 2.73 Å, 2 Ag at 2.81 and 3.02 Å and 1 Mn at 2.99 Å [1 more O at 3.18 Å]", "Mn": "6 O at 1.87 to 1.94 Å [MnO₆ octahedron, angles 79 to 100°]", "O1": "2 Mn at 1.91 and 1.94 Å (100° apart) and 2 Ag at 2.15 and 2.28 Å", "O2": "2 Mn at 1.87 and 1.91 Å (100° apart) and 2 Ag at 2.23 and 2.52 Å", "O3": "2 Mn at 1.88 and 1.90 Å (101° apart) and 2 Ag at 2.10 and 2.73 Å"}, "shortest_distances_of_other_pairs_Å": {"Mn–Mn": 2.89}, "lowest_mixture_of_other_formulas": [{"formula": "MnO2", "space_group": "P4_2/mnm", "share_of_atoms": 0.6, "formation_energy_eV_per_atom": -1.836, "structure_is_from": "the Materials Project"}, {"formula": "AgO", "space_group": "P2_1/c", "share_of_atoms": 0.4, "formation_energy_eV_per_atom": -0.23, "structure_is_from": "the Materials Project"}], "energy_above_that_mixture_meV_per_atom": 45}, "structure": {"cell": {"a": 4.948, "b": 5.055, "c": 5.566, "alpha": 68.43, "beta": 87.64, "gamma": 61.58}, "sites": [["Ag", "2i", 0.1511, 0.2227, 0.4394], ["Mn", "2i", 0.3398, 0.8199, 0.0158], ["O", "2i", 0.0392, 0.0099, 0.215], ["O", "2i", 0.3207, 0.2258, 0.8038], ["O", "2i", 0.4287, 0.3858, 0.2054]], "relaxed_in": "r²SCAN+U (U = 1.7 eV on Mn)", "before_relaxation": {"source": "a calculated one from the Open Quantum Materials Database", "space_group": "R-3", "cell": {"a": 5.114, "c": 14.953}, "sites": [["Ag", "6c", 0, 0, 0.1397], ["Mn", "6c", 0, 0, 0.3399], ["O", "18f", 0.0111, 0.3851, 0.9289]]}}, "notes_on_the_results": {"notes": ["The states at the Fermi level are averaged over about 0.1 eV. Its bands overlap so little that this average may be what gives it most of them, so they and the Sommerfeld coefficient are only rough.", "The crystal's relaxation began in space group R-3 with 10 atoms in the primitive cell, and didn't keep that symmetry.", "Through its 6 O, Ag shares a face with 1 Mn, edges with 3 Ag, and corners with 9 Mn. Through its 6 O, Mn shares a face with 1 Ag, edges with 3 Mn, and corners with 9 Ag.", "Another structure of this formula, one from the Materials Project in space group R-3, lies 12 meV per atom above the crystal.", "Occupations of the d shells' natural orbitals, out of 1 for each spin, with U = 1.7 eV on Mn: Mn, majority 0.99, 0.98, 0.97, 0.51, 0.50 and minority 0.32, 0.31, 0.14, 0.13, 0.11.", "The electrons with a U may settle in several states, and this is the lowest that a search found in this cell.", "It has no gap, as the valence and conduction bands overlap, by at least 0.16 eV.", "The crystal comes out as a metal with its U, which suits insulators: a U favours moments, and an order of charges or orbitals that would open a gap can be missed."]}, "run_times": {"relaxation_and_ground_state": ["The learned potential PET-OMat, first guess at the structure, which DFT may not use (10 atoms): 10 s on 4 vCPUs (AMD EPYC).", "r²SCAN+U single point, 3 runs (10 atoms, spin-polarised): from 25 s (98 k-points) to 2.4 min (196 k-points, light settings) on 4 vCPUs (Intel Xeon), summing to 3.4 min.", "r²SCAN+U single point, 5 runs (spin-polarised, light settings): from 21 s (20 atoms, 108 k-points) to 2.4 min (10 atoms, 180 k-points) on 16 vCPUs (Intel Xeon), summing to 6.3 min.", "r²SCAN+U search for the lowest filling of the orbitals, 2 runs (10 atoms, spin-polarised, light settings): 7 s (25 k-points) and 15 s (3×3×3 k-mesh) on 4 vCPUs (Intel Xeon).", "r²SCAN+U search for the lowest filling of the orbitals (40 atoms, 8 k-points, spin-polarised, light settings): 43 s on 16 vCPUs (Intel Xeon).", "r²SCAN+U single point, 26 runs (10 atoms): from 7 s (196 k-points, light settings) to 43 s (80 k-points, spin-polarised) on 4 vCPUs (Intel Xeon), summing to 9.1 min.", "r²SCAN+U single point, 69 runs (spin-polarised): from 5 s (10 atoms, 180 k-points, light settings) to 4.3 min (40 atoms, 100 k-points) on 16 vCPUs, summing to 40 min.", "r²SCAN+U relaxation, 11 runs (spin-polarised): from 19 s (10 atoms, 432 k-points, 6 steps) to 6.7 min (40 atoms, 100 k-points, 8 steps) on 16 vCPUs (Intel Xeon), summing to 29 min.", "r²SCAN+U single point with band energies, 6 runs (10 atoms, 800 k-points, spin-polarised): from 32 s (bands at 44 k-points) to 50 s (bands at 493 k-points) on 16 vCPUs (Intel Xeon), summing to 4.3 min.", "Together these used 22 vCPU-hours."]}}